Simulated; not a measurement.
{"formula": "Mg2Pd3Sn", "space_group": "P-3m1", "property": "surface energy and work function", "of": {"face": "(0 0 0 1)", "terminations": ["Mg, with Pd at 0.90 Å and Mg at 1.80 Å beneath it as cut", "Pd, with Sn at 0.93 Å beneath it as cut"]}, "method": {"name": "r²SCAN on a slab", "program": "dft", "known_error": "In our r²SCAN tests, work functions were 0.2 eV too low on average and up to 0.7 (37 faces of 16 crystals), and five elements' mean surface energies within 21% of measurement; compounds' are untested."}, "notes": ["The surface stress is rough: in our test on one face of a metal, it went from 0.8 to 1.9 N/m with the mesh and the thickness.", "The cut breaks 28.1 Mg–Pd (2.73 to 2.79 Å), 16.9 Mg–Sn (3.21 Å), 16.9 Pd–Pd (3.19 Å) and 5.6 Pd–Sn (2.76 Å) bonds per nm², for the two new faces together.", "The slab's two sides differ, so its energy and stress are their means, and any pair of numbers is in the order of the terminations.", "The slab is bare and stoichiometric. A learned potential (PET-OMat) chose its cut and starting positions, from which r²SCAN relaxed it, with its middle held. A reconstruction may have been missed, and no other thickness was tried.", "The values leave out spin–orbit coupling."], "values": {"mean_surface_energy_J_per_m2": 1.24, "work_function_eV": [3.42, 4.4], "mean_tensile_surface_stress_averaged_over_directions_N_per_m": 1.0, "outer_atoms_move_out_from_slab_middle_A": [{"Mg": -0.07}, {"Pd": -0.34}]}, "structure": {"cell": {"a": 4.534, "c": 5.52}, "sites": [["Mg", "2d", "1/3", "2/3", 0.1628], ["Pd", "1a", 0, 0, 0], ["Pd", "2d", "1/3", "2/3", 0.6687], ["Sn", "1b", 0, 0, 0.5]], "relaxed_in": "r²SCAN", "starting_structure": "a calculated one from the Alexandria database", "slab": {"atoms": 18, "thickness_A": 16.6, "surface_cell": {"a": 4.53, "b": 4.53, "gamma": 120.0}}}, "ground_state": {"method": "r²SCAN", "program": "dft", "energy_above_hull_meV_per_atom": 0, "magnetic_order": "none"}, "notes_on_the_results": {"notes": ["Another cut of this face gives 1.25 J/m², as the mean of its two sides.", "Another cut of this face gives 1.36 J/m²."]}, "run_times": {"this_property": ["The learned potential PET-OMat, first guess at the structure, which DFT may not use (6 atoms): 10 s on 4 vCPUs (AMD EPYC).", "The learned potential PET-OMat, screening and relaxations of candidate slabs, 3 runs (at most 112 atoms): from 35 s (1 face) to 2.2 min (14 faces) on 16 vCPUs (AMD EPYC), summing to 3.6 min.", "r²SCAN relaxation in a fixed cell, 6 runs (cell with vacuum): from 22 s (18 atoms, 64 k-points, 3 steps) to 69 s (36 atoms, 40 k-points, 5 steps) on 16 vCPUs, summing to 4.5 min.", "r²SCAN single point, 8 runs: from 15 s (18 atoms, 144 k-points, cell with vacuum) to 3.2 min (36 atoms, 84 k-points, cell with vacuum) on 16 vCPUs, summing to 8.1 min.", "r²SCAN single point, 3 runs (6 atoms): from 27 s (12×12×12 k-mesh) to 1.9 min (2,030 k-points) on 4 vCPUs (Intel Xeon), summing to 4.0 min.", "Together these used 4.6 vCPU-hours.", "These runs were for 6 cuts of its faces together."]}}